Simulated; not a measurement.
{"formula": "C16H11NO", "space_group": "P-1", "property": "band gap", "method": {"name": "HSE06, without phonons or spin–orbit coupling, but for the values that name the coupling", "program": "dft", "known_error": ""}, "notes": ["Coordinates of k are in the reciprocal axes of the conventional cell."], "structure": {"cell": {"a": 5.669, "b": 8.832, "c": 12.494, "alpha": 86.46, "beta": 79.1, "gamma": 77.16}, "sites": [["C", "2i", 0.0359, 0.0196, 0.2884], ["C", "2i", 0.0453, 0.0578, 0.794], ["C", "2i", 0.1258, 0.1231, 0.8575], ["C", "2i", 0.1804, 0.9371, 0.6169], ["C", "2i", 0.2101, 0.3121, 0.4472], ["C", "2i", 0.2176, 0.1946, 0.9274], ["C", "2i", 0.2385, 0.4655, 0.1227], ["C", "2i", 0.2573, 0.913, 0.3261], ["C", "2i", 0.2506, 0.3642, 0.5279], ["C", "2i", 0.2991, 0.2607, 0.9903], ["C", "2i", 0.3007, 0.4247, 0.6155], ["C", "2i", 0.3265, 0.5281, 0.2015], ["C", "2i", 0.3512, 0.481, 0.6926], ["C", "2i", 0.3852, 0.3349, 0.0665], ["C", "2i", 0.38, 0.7234, 0.9077], ["C", "2i", 0.439, 0.54, 0.7764], ["H", "2i", 0.0216, 0.7755, 0.7857], ["H", "2i", 0.0569, 0.515, 0.1053], ["H", "2i", 0.1224, 0.878, 0.5555], ["H", "2i", 0.1753, 0.2676, 0.3746], ["H", "2i", 0.2066, 0.8098, 0.3682], ["H", "2i", 0.2158, 0.6275, 0.247], ["H", "2i", 0.2409, 0.0404, 0.5798], ["H", "2i", 0.3243, 0.9757, 0.3824], ["H", "2i", 0.2603, 0.8236, 0.9498], ["H", "2i", 0.3345, 0.8588, 0.6455], ["H", "2i", 0.4046, 0.8781, 0.2568], ["O", "2i", 0.1165, 0.156, 0.2434], ["N", "2i", 0.2943, 0.6638, 0.8322]], "relaxed_in": "r²SCAN+rVV10", "starting_structure": "a measured one from the Crystallography Open Database"}, "values": {"band_gap_eV": 2.87, "gap_type": "indirect", "valence_top_at": "zone-boundary point k = (0.5, 0, 0)", "conduction_bottom_at": "zone-boundary point k = (0, 0.5, 0.5)", "least_direct_gap_eV": 2.9, "least_direct_gap_at": "zone-boundary point k = (0.5, 0, 0.5)", "band_gap_with_spin_orbit_eV": 2.87}, "ground_state": {"method": "r²SCAN+rVV10", "program": "dft", "energy_above_hull_meV_per_atom": 438, "band_gap_eV": 2.24, "magnetic_order": "none"}, "notes_on_the_results": {"notes": ["Spin–orbit coupling doesn't change the gap in r²SCAN on this structure, and so is taken not to change HSE06's.", "The remaining notes are on the crystal's structure and ground state.", "Its volume ends 5% smaller than in the measured structure from which it began. The calculation leaves out thermal and zero-point expansion."]}, "run_times": {"this_property": ["HSE06 single point with band energies (58 atoms, 18 k-points, bands at 7 k-points): 60 s on 32 vCPUs (Intel Xeon).", "r²SCAN single point, 2 runs (58 atoms): 12 s (18 k-points) and 29 s (72 k-points) on 16 vCPUs (Intel Xeon).", "r²SCAN single point with band energies, 2 runs (58 atoms, 18 k-points): 19 s (bands at 53 k-points) and 40 s (bands at 87 k-points) on 16 vCPUs (Intel Xeon).", "r²SCAN+SOC single point with band energies (58 atoms, 18 k-points, with a search for the band edges over many further k-points): 36 s on 16 vCPUs (Intel Xeon).", "Together these used 68 vCPU-minutes.", "Of these, the runs added for a study of the band edges with spin–orbit coupling (methods run: r²SCAN, r²SCAN+SOC) used 36 vCPU-minutes.", "A calculation may also rest on runs that weren't added for it."]}}